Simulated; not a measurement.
{"formula": "SrMn2Si2", "space_group": "I4/mmm", "property": "orbital make-up of the electronic states", "method": {"name": "r²SCAN, with Löwdin's projections of the states", "program": "our DFT code", "known_error": "In our tests on 61 crystals, our DFT code and VASP agreed within 0.05 eV on a centre and 1 point on a share nine times in ten, but another choice of orbitals often changes a share by 10 to 60% of itself, and typically moves a centre by 0.1 eV, or by 0.3 for an early metal's d and 0.7 for a metal's p."}, "notes": ["Our DFT code projects the states on free atoms' orbitals, made orthogonal by Löwdin's method, and our own script averages over energy, so counts and shares are approximate.", "A shell's centre is the mean energy of the middle 80% of its filled states, over all its element's atoms, and its marks are the means around their 10% and 90% points. Its count includes its share of the bonds, so a formally empty shell has one too.", "Energies are from the Fermi level, and states are counted down to −12 eV, or −17 for Si 3p. A shell may have gaps between its marks, so its centre is a mean and needn't be a level. Weight in a distant band can pull a mark far out, and the centre too.", "Densities of states are of both spins, and are converged to about 5%, except beside narrow peaks and in dips. Those at the Fermi level are averaged over about 0.1 eV, so beside a steep edge they take in its tail.", "The rest of the states lies in shells that aren't named, such as most elements' outer s, or in no orbital, as between the atoms. Most metals' empty p shells aren't projected on, so their neighbours' counts and shares take in part of that weight.", "The empty d shell of Sr is projected on for the shares, and not for the counts.", "The d shell of Sr is wide enough to take in part of the neighbours' states, so its weight at the Fermi level can be too high.", "The remaining notes are on the crystal's structure and ground state.", "r²SCAN can give a metal moments that are too large, or that the real one lacks, and can choose the wrong order.", "r²SCAN's large moments on Mn made several metals' volumes over 5% too large in our tests."], "values": {"filled_shells": {"Mn 3d": {"electrons_per_atom": 5.6, "centre_eV": -3.19, "lower_mark_eV": -4.3, "upper_mark_eV": -1.2}, "Si 3p": {"electrons_per_atom": 3.6, "centre_eV": -2.81, "lower_mark_eV": -5.4, "upper_mark_eV": -1.0}}, "states_at_the_fermi_level_per_eV_per_atom": 0.23, "mean_states_per_eV_per_atom_in_ranges_from_the_fermi_level": {"−1.5 to 0 eV": 0.46, "−0.3 to 0 eV": 0.21, "0 to 0.3 eV": 0.42, "0 to 1.5 eV": 0.67}, "shares_at_the_fermi_level_percent": {"Mn 3d": 55, "Si 3p": 21, "Sr 4d": 13, "the rest": 12}, "states_at_the_fermi_level_per_eV_per_atom_of_its_element": {"Sr 4d": 0.15, "Mn 3d": 0.32, "Si 3p": 0.12}}, "structure": {"cell": {"a": 4.253, "c": 10.524}, "sites": [["Sr", "2a", 0, 0, 0], ["Mn", "4d", 0, 0.5, 0.25], ["Si", "4e", 0, 0, 0.3805]], "relaxed_in": "r²SCAN", "starting_structure": "a calculated one from the Open Quantum Materials Database"}, "ground_state": {"method": "r²SCAN", "program": "our DFT code", "energy_above_hull_meV_per_atom": 0, "magnetic_order": "antiferromagnetic"}, "notes_on_the_results": {"notes": ["Within 1.5 eV of the Fermi level the density of states, per eV and atom and averaged over about 0.1 eV, is highest (1.43) at the upper end of that range. Within 1.5 eV of the Fermi level it is lowest (0.20) at −0.05 eV."]}, "run_times": {"this_property": ["Our DFT code, r²SCAN single point with density of states, 2 runs (5 atoms, 9×9×9 k-mesh, 17×17×17 k-mesh for the density of states, spin-polarised): 27 to 31 s each on 16 vCPUs (AMD EPYC).", "Of these, the runs added for the analysis of the shells (methods run: r²SCAN) used 8.3 vCPU-minutes.", "Of these, the runs added for the analysis of the Fermi level (methods run: r²SCAN) used 7.2 vCPU-minutes.", "A calculation may also rest on runs that weren't added for it."]}}